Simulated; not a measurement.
{"formula": "Mn2Co5Ga3", "space_group": "R-3m", "property": "relaxed structure and formation energy", "method": {"name": "r²SCAN", "program": "dft", "known_error": "On magnetic metals in our tests, it missed measured formation enthalpies by 0.08 eV per atom and volumes by 2% on average. Its competing phases and elements may have used one too. Put on one zero, their energies agreed within 0.13 meV per atom in nine of ten, but about one magnetic run in fifty ended in another state."}, "notes": ["A learned potential took the relaxation's first steps, and DFT finished it. No distortion of lower symmetry was looked for, except any that an order of spins or orbitals brings, so the crystal may be unstable against one.", "The hull is built from a list of measured and predicted phases of these elements, in the same method. Most of those were relaxed by a learned potential and then loosely by DFT, which in a few left the potential's cell as it was.", "In our tests the cohesive energies of 22 transition metals missed by 0.4 eV per atom on average, and a compound carries its elements' errors in proportion.", "The states at the Fermi level are averaged over about 0.1 eV.", "A label such as Mn1 counts that element's sites, in the structure's order.", "The formation energy is relative to antiferromagnetic δ-Mn (lower in r²SCAN than its usual form), ferromagnetic fcc Co (lower in r²SCAN than its usual form) and α-Ga.", "Our list of phases has no other structure of this formula, so none was compared.", "r²SCAN puts the magnetic metals Cr, Fe and Co too low in energy beside many of their compounds, so one that has been made can seem unstable, most of all where that element is among its competing phases. In our tests, the formation energies of CoSb, Co₂P, Zr₂Co, HfCo₂, FeGe, FeSi and Cr₃Si lay about 0.1 to 0.2 eV per atom above measured ones, but those of Pt's alloys with Cr or Fe (CrPt₃, FePt, FePt₃ and Fe₃Pt) lay about as far below.", "r²SCAN can give a metal moments that are too large, or that the real one lacks, and can choose the wrong order."], "caution": "Some of these results are doubtful; see the notes after them.", "values": {"formation_energy_eV_per_atom": -0.221, "energy_above_hull_meV_per_atom": 0, "cohesive_energy_eV_per_atom": 4.08, "band_gap_eV": 0.0, "states_at_fermi_level_per_eV_per_atom": 0.45, "unenhanced_sommerfeld_coefficient_mJ_per_K2_per_mol_of_atoms": 1.06, "density_g_per_cm3": 8.78, "volume_Å3_per_atom": 11.61, "magnetic_order": "antiferromagnetic", "kind_of_order_is_decided_in_this_method": false, "net_moment_μB_per_formula_unit": 0.0, "dimensions_of_bonding": 3, "is_polar": false, "nearest_neighbours_Å": {"Co–Ga": 2.4, "Mn–Co": 2.42}, "neighbours": {"Mn1 and Mn2": "8 Co at 2.42 to 2.52 Å and 6 Ga at 2.82 to 2.88 Å", "Co1 and Co3": "4 Mn at 2.42 to 2.47 Å, 4 Ga at 2.40 to 2.48 Å and 6 Co at 2.86 to 2.88 Å", "Co2": "7 Ga (3 at 2.46, 3 at 2.50 and 1 at 2.53 Å), 1 Mn at 2.52 Å and 6 Co (3 at 2.82 and 3 at 2.84 Å)", "Co4": "4 Ga (3 at 2.46 and 1 at 2.53 Å), 4 Mn (1 at 2.49 and 3 at 2.50 Å) and 6 Co (3 at 2.81 and 3 at 2.87 Å)", "Co5": "5 Ga (4 at 2.43 and 1 at 2.51 Å), 3 Mn at 2.49 Å and 6 Co (3 at 2.84 and 3 at 2.88 Å)", "Ga1": "8 Co at 2.46 Å and 6 Mn at 2.88 Å", "Ga2": "8 Co (2 at 2.43 and 6 at 2.46 Å) and 6 Ga at 2.90 Å", "Ga3": "8 Co at 2.40 to 2.53 Å, 3 Mn at 2.82 Å and 3 Ga at 2.90 Å", "Ga4": "8 Co at 2.46 to 2.53 Å and 6 Mn (3 at 2.83 and 3 at 2.84 Å)"}, "shortest_distances_of_other_pairs_Å": {"Mn–Mn": 3.98}, "lowest_mixture_of_other_formulas": [{"formula": "MnCo3Ga2", "space_group": "P-3m1", "share_of_atoms": 0.6, "formation_energy_eV_per_atom": -0.219, "structure_is_by_analogy": true}, {"formula": "Mn4Co11Ga5", "space_group": "R-3m", "share_of_atoms": 0.333, "formation_energy_eV_per_atom": -0.213, "structure_is_by_analogy": true}, {"formula": "Mn2CoGa", "space_group": "Cmcm", "share_of_atoms": 0.067, "formation_energy_eV_per_atom": -0.277, "structure_is_from": "our own calculations"}], "energy_above_that_mixture_meV_per_atom": 0}, "structure": {"cell": {"a": 4.031, "c": 49.506}, "sites": [["Mn", "6c", 0, 0, 0.0996], ["Mn", "6c", 0, 0, 0.2989], ["Co", "6c", 0, 0, 0.0497], ["Co", "6c", 0, 0, 0.1505], ["Co", "6c", 0, 0, 0.25], ["Co", "6c", 0, 0, 0.3492], ["Co", "6c", 0, 0, 0.4509], ["Ga", "3a", 0, 0, 0], ["Ga", "3b", 0, 0, 0.5], ["Ga", "6c", 0, 0, 0.2015], ["Ga", "6c", 0, 0, 0.4002]], "relaxed_in": "r²SCAN", "before_relaxation": {"source": "a guess, made by putting other elements into another crystal's structure, and relaxing or resizing it with learned potentials", "space_group": "R-3m", "cell": {"a": 4.018, "c": 49.289}, "sites": [["Mn", "6c", 0, 0, 0.0996], ["Mn", "6c", 0, 0, 0.3001], ["Co", "6c", 0, 0, 0.0499], ["Co", "6c", 0, 0, 0.1506], ["Co", "6c", 0, 0, 0.2504], ["Co", "6c", 0, 0, 0.35], ["Co", "6c", 0, 0, 0.4506], ["Ga", "3a", 0, 0, 0], ["Ga", "3b", 0, 0, 0.5], ["Ga", "6c", 0, 0, 0.2014], ["Ga", "6c", 0, 0, 0.3999]]}}, "notes_on_the_results": {"notes": ["The relaxed crystal is itself among the listed phases, one built by analogy with a form of CrMn₄Co₁₀Ga₅.", "The magnetic order is undecided, since the lowest states are too close to rank with confidence."]}, "run_times": {"relaxation_and_ground_state": ["The learned potential PET-OMat, first guess at the structure, which DFT may not use (20 atoms): 8 s on 4 vCPUs (Intel Xeon).", "r²SCAN single point (20 atoms, 49 k-points, spin-polarised): 53 s on 4 vCPUs (AMD EPYC).", "r²SCAN single point, 32 runs (spin-polarised, light settings): from 38 s to 8.8 min (both of those: 20 atoms, 200 k-points) on 16 vCPUs (AMD EPYC), summing to 2.1 h.", "r²SCAN single point, 8 runs (40 atoms, 100 k-points, spin-polarised, light settings): 5.6 to 16 min each on 32 vCPUs (AMD EPYC), summing to 81 min.", "r²SCAN relaxation, 8 runs (spin-polarised): from 29 s (20 atoms, 196 k-points, 5 steps) to 4.1 min (80 atoms, 48 k-points, 5 steps) on 16 vCPUs (AMD EPYC), summing to 11 min.", "r²SCAN single point, 20 runs (spin-polarised): from 13 s (20 atoms, 200 k-points, light settings) to 3.1 min (80 atoms, 100 k-points, light settings) on 16 vCPUs (AMD EPYC), summing to 16 min.", "r²SCAN single point, with its SCF unconverged, 7 runs (40 atoms, 100 k-points, spin-polarised, light settings): 5.5 to 14 min each on 16 vCPUs (AMD EPYC), summing to 58 min.", "r²SCAN single point with band energies (20 atoms, 512 k-points, bands at 111 k-points, spin-polarised): 92 s on 16 vCPUs (AMD EPYC).", "Together these used 101 vCPU-hours."]}}